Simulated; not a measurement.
{"formula": "Mg3V5O4(BO3)4", "space_group": "P1", "property": "magnetic ground state among collinear orders", "method": {"name": "r²SCAN+U (U = 1 eV on V)", "program": "dft", "known_error": "On oxides and halides with a U in our tests, it told rightly whether a magnet has a net moment or is an antiferromagnet in 158 of 184, missed measured ordered moments by 0.3 μB on average, and gave an order to 10 of 11 that really have none. Its competing phases and elements may have used one too. Put on one zero, their energies agreed within 0.13 meV per atom in nine of ten, but about one magnetic run in fifty ended in another state."}, "notes": ["The moments are spins alone, and a site's is that within a sphere whose radius is about 0.4 of its atom's shortest bond.", "A label such as V2 counts that element's sites, in the structure's order.", "In our tests on oxides, the gap in r²SCAN with a U missed measured ones by 0.5 eV on average, and was about as often too wide as too narrow.", "With a U, an order of the d orbitals can distort a crystal far more than it really does."], "caution": "Some of these results are doubtful; see the notes after them.", "values": {"magnetic_order": "antiferromagnetic", "kind_of_order_is_decided_in_this_method": true, "net_moment_μB_per_formula_unit": 0.0, "site_moments_μB": {"V2": [1.52, -1.52], "V1": [1.67, -1.67], "V4": [1.5, -1.5], "V5": [1.99, -1.99], "V3": [1.51, -1.51], "O2": [0.03, -0.03]}, "list_of_orders": [{"order": "the ground state's order (spins opposed in none of the V1–V4 pairs at 2.91 Å, all of the V2–V3 pairs at 2.95 Å and all of the V1–V4 pairs at 2.99 Å)", "energy_meV_per_magnetic_atom": -4.0}, {"order": "spins opposed in all of the V1–V4 pairs at 2.91 Å, all of the V2–V3 pairs at 2.95 Å, none of the V1–V4 pairs at 2.99 Å, none of the V1–V3 pairs at 5.45 Å and all at 5.48 Å", "energy_meV_per_magnetic_atom": -2.9}, {"order": "spins opposed in all of the V1–V4 pairs at 2.91 Å, all of the V2–V3 pairs at 2.95 Å, none of the V1–V4 pairs at 2.99 Å, all of the V1–V3 pairs at 5.45 Å and none at 5.48 Å", "energy_meV_per_magnetic_atom": -2.8}, {"order": "parallel spins", "energy_meV_per_magnetic_atom": 0}]}, "structure": {"cell": {"a": 3.096, "b": 9.244, "c": 9.44, "alpha": 90.31, "beta": 90.17, "gamma": 90.38}, "sites": [["Mg", "1a", 0, 0, 0], ["Mg", "1a", 0.032, 0.4952, 0.8783], ["Mg", "1a", 0.4986, 0.2062, 0.3787], ["V", "1a", 0.0015, 0.9788, 0.627], ["V", "1a", 0.0129, 0.482, 0.2521], ["V", "1a", 0.5083, 0.7218, 0.1261], ["V", "1a", 0.5242, 0.219, 0.7502], ["V", "1a", 0.5441, 0.7171, 0.4994], ["B", "1a", 0.0099, 0.9413, 0.3126], ["B", "1a", 0.0295, 0.4375, 0.5611], ["B", "1a", 0.5073, 0.2669, 0.0598], ["B", "1a", 0.5168, 0.7637, 0.8217], ["O", "1a", 0.0004, 0.863, 0.1856], ["O", "1a", 0.0342, 0.5918, 0.0768], ["O", "1a", 0.0357, 0.3631, 0.6892], ["O", "1a", 0.0403, 0.8623, 0.4386], ["O", "1a", 0.0484, 0.5836, 0.5596], ["O", "1a", 0.4876, 0.112, 0.5737], ["O", "1a", 0.4967, 0.3436, 0.1896], ["O", "1a", 0.4966, 0.8446, 0.9466], ["O", "1a", 0.5005, 0.1226, 0.0584], ["O", "1a", 0.5114, 0.8383, 0.6928], ["O", "1a", 0.5291, 0.3453, 0.9342], ["O", "1a", 0.5371, 0.6199, 0.8247], ["O", "1a", 0.5412, 0.6129, 0.3065], ["O", "1a", 0.9934, 0.0847, 0.3169], ["O", "1a", 0.9959, 0.093, 0.8049], ["O", "1a", 0.9997, 0.3604, 0.4343]], "relaxed_in": "r²SCAN+U (U = 1 eV on V)", "starting_structure": "a guess, made by putting other elements into another crystal's structure, and relaxing or resizing it with learned potentials"}, "ground_state": {"method": "r²SCAN+U", "program": "dft", "energy_above_hull_meV_per_atom": 7}, "notes_on_the_results": {"notes": ["By their coarse meshes of k-points, the list's energies can be several meV off.", "The crystal's relaxation began in space group Pm with 28 atoms in the primitive cell, and didn't keep that symmetry.", "Spins are parallel out to 2.95 Å, and opposed in all of the V1–V4 pairs at 2.97 Å and in all of the V2–V3 pairs at 2.97 Å.", "This is the lowest state found from 48 collinear starts. The list's distances and energies, per V, are from rougher runs with fewer k-points, on the structure relaxed from parallel spins. With the two compared states relaxed and with the full k-points, this state lies 15.7 meV per V below parallel spins. The list leaves out further states, from −2.2 up.", "This order ends lower than in the list, after a relaxation that shifts atoms by up to 0.11 Å.", "The electrons with a U may settle in several states, and this is the lowest that a search found in this cell. The orbitals with a U have less symmetry than the starting structure, and the atoms were free to follow."]}}